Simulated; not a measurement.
{"layers_of": "CH", "formula": "CH", "series": "Only the coverage changes.", "face": "Mo(321)", "about": "Part of a network of reactions for the thermal atomic layer deposition of Mo on itself. The slab was cut from the crystal at rev-vdW-DF2's lattice (a = 3.149 Å), and is 8.2 Å thick, with its lowest 45% of atoms held. It has narrow (110) terraces, between close-packed steps. In rev-vdW-DF2's tests of this slab with Cl, CO and an adatom, a finer k-mesh than the energies' moved an energy of adsorption by up to 0.02 eV (0.9%), a wider cell (where the site was the same) by 0.010 eV (0.5%), and more held layers by 0.007 eV (0.4%), where the percentages are of those energies' mean size.", "method": "Plane-wave PAW DFT in our DFT code. rev-vdW-DF2 made the structures and vibrations, from starts that learned potentials proposed, and r²SCAN+rVV10, optB88-vdW and RPBE are single points on those structures. optB88-vdW is close kin to rev-vdW-DF2, so their agreement shows little. RPBE has no dispersion, so it binds large fragments too weakly, to the slab and to each other. A star marks what is adsorbed. Energies are electronic, with no zero-point energy unless they say so. PET-MAD ran with D3 dispersion. The slab is Mo66, with its lowest 30 atoms held, in a cell of 1.11 nm² by 25 Å, with a dipole correction. Its k-mesh is 2×2 shifted for structures and 3×3 for energies, which are extrapolated from a Gaussian smearing of 0.2 eV. Each energy had a search for lower electronic states. rev-vdW-DF2's also tested for a magnet, and the other methods have spin only where it found one. Each layer is the lowest that was found with every copy whole and touching the slab, and with no atom of the slab over about 1.8 Å from its site. It has to repeat with the cell, so an order that doesn't fit is missed. Copies may not come within bonding distance, of about 1.25 single bonds, except by metal, Si or B atoms, or as bare P. Nothing here tests a layer against breaking up, or against a compound of the film.", "known_errors": ["Against 9 binding energies of H, O and small molecules on Ru, Rh and Ir, derived from measurements, the mean absolute error was 0.33 eV (29% of the mean size) in rev-vdW-DF2, 0.49 (43%) in r²SCAN+rVV10, 0.33 (29%) in optB88-vdW and 0.29 (25%) in RPBE. In rev-vdW-DF2, all of them were too strong. RPBE's error is mostly that of NH₃ and two alkanes, which it binds too weakly or not at all. In rev-vdW-DF2, 7 differences between them of over 0.2 eV (0.61 on average) were 25% off, and 100% had the right sign. So rev-vdW-DF2 missed our pass mark (0.2 eV and 25%, with differences under 50% off and 85% right in sign). Trends between faces are barely tested. No measured case had a halogen, a precursor or a large ligand, or was on Mo or a compound.", "Against the 7 densest layers seen in vacuum on Ru and Rh, the mean absolute error was 0.10 of a layer (17% of the mean size) in rev-vdW-DF2, 0.14 (23%) in r²SCAN+rVV10, 0.10 (17%) in optB88-vdW and 0.08 (14%) in RPBE. Ours end where one more molecule binds by under 30 kT, partly at assumed temperatures, and Cl's and Br's were 56% and 31% too dense in rev-vdW-DF2, though slow sticking may limit the measured ones. Against 2 measured falls of binding with coverage on Ru, the mean absolute error was 0.18 eV (41% of the mean size) in rev-vdW-DF2, 0.15 (34%) in r²SCAN+rVV10, 0.18 (40%) in optB88-vdW and 0.07 (16%) in RPBE. So rev-vdW-DF2 met our pass mark (20% in the layers, and 0.2 eV and 50% in the falls). No measured case was of a large ligand, or on Mo or a compound.", "For 42 random fragments and faces, a search twice as long from another seed differed by 0.010 eV a copy on average over 216 counts (4% of their mean change with coverage), and 0.24 at worst, where no atom of the slab had moved by over 0.8 Å. Where one had, it was 0.037 eV a copy on average over 69 counts (11% of their mean change with coverage), and 0.23 at worst.", "In 54 random cases with no spin in the narrower cells, VASP's r²SCAN+rVV10 gave the changes in a copy's mean energy with coverage within 0.011 eV of this program's on average (2.4% of their mean size), and 0.05 eV at worst."], "search": "At each count the learned potential PET-MAD began 80 to 96 relaxations, of ordered and random arrangements and of changes to the lowest. Another learned potential also ranked the lowest, with short anneals. DFT relaxed up to 4 of each count, and a lower one may exist.", "reaction": "CH4(g) → CH* + 1.5 H2(g)", "how_to_read": "A further copy's energy is the mean for those added since the row before. Structures have z from the clean slab's highest atom. Distances between copies leave out H. Only the last listed copy vibrates, with everything else still, and it needn't be a typical one.", "clean_face_in_rev-vdW-DF2": {"sides_Å": [[9.96, 0.0], [-1.99, 11.18]], "repeats_of_its_smallest_cell": 6, "work_function_eV": 4.45, "highest_atoms_Å": "Mo 5.02 -0.02 -2.32; Mo 5.02 9.29 -2.31; Mo 3.02 1.84 -2.32; Mo 7.01 7.43 -2.32; Mo -0.96 5.56 -2.31; Mo 1.03 3.70 -2.32; Mo 6.00 2.38 -1.45; Mo 7.99 0.52 -1.45; Mo 4.01 4.24 -1.45; Mo 7.99 9.83 -1.45; Mo 0.03 7.97 -1.45; Mo 2.02 6.10 -1.45; Mo 0.97 10.40 -0.74; Mo 2.96 8.54 -0.74; Mo 0.97 1.08 -0.74; Mo 4.95 6.67 -0.74; Mo 6.94 4.81 -0.74; Mo 8.93 2.95 -0.74; Mo 3.97 10.88 0.00; Mo 5.96 9.02 0.00; Mo 3.96 1.57 0.00; Mo 7.95 7.16 0.00; Mo -0.02 5.30 0.00; Mo 1.97 3.43 0.00"}, "layers": [{"copies": 1, "per_nm²": 0.9, "each_further_copy_eV": {"rev-vdW-DF2": 0.41, "r²SCAN+rVV10": 0.45, "optB88-vdW": 0.47, "RPBE": 0.86, "range": "0.45 eV, 82% of their mean size (0.06 eV without RPBE)", "signs": "agree"}, "in_rev-vdW-DF2": {"copies_by_their_bonds": {"C to 4 Mo": 1}, "bonds_to_the_slab_Å": {"C–Mo": "2.19 to 2.24"}, "mean_bader_charge_e": -1.01, "work_function_eV": 4.38, "largest_move_of_a_slab_atom_Å": 0.13, "the_last_copy's_wavenumbers_cm-1": "302 372 460 488 639 2893", "structure_Å": "C 5.26 3.55 0.16; H 5.37 3.67 1.26"}}, {"copies": 4, "per_nm²": 3.6, "each_further_copy_eV": {"rev-vdW-DF2": 0.33, "r²SCAN+rVV10": 0.35, "optB88-vdW": 0.38, "RPBE": 0.76, "range": "0.43 eV, 95% of their mean size (0.05 eV without RPBE)", "signs": "agree"}, "mean_of_all_copies_eV": {"rev-vdW-DF2": 0.35, "r²SCAN+rVV10": 0.37, "optB88-vdW": 0.41, "RPBE": 0.78}, "in_rev-vdW-DF2": {"copies_by_their_bonds": {"C to 4 Mo": 3, "C to 3 Mo": 1}, "bonds_to_the_slab_Å": {"C–Mo": "2.08 to 2.26"}, "to_the_nearest_other_copy_Å": "3.01 to 3.86", "mean_bader_charge_e": -1.0, "work_function_eV": 4.21, "largest_move_of_a_slab_atom_Å": 0.2, "the_last_copy_is_bonded": "C to 4 Mo", "the_last_copy's_wavenumbers_cm-1": "335 365 485 511 672 2887", "structure_Å": "C 5.37 3.40 0.14; H 5.47 3.65 1.22; C -0.73 9.10 0.20; H -0.61 9.21 1.29; C 2.16 1.60 0.99; H 1.87 1.24 1.99; C 3.20 5.49 0.17; H 3.39 5.62 1.26"}}, {"copies": 6, "per_nm²": 5.4, "each_further_copy_eV": {"rev-vdW-DF2": 0.32, "r²SCAN+rVV10": 0.34, "optB88-vdW": 0.36, "RPBE": 0.7, "range": "0.38 eV, 88% of their mean size (0.04 eV without RPBE)", "signs": "agree"}, "mean_of_all_copies_eV": {"rev-vdW-DF2": 0.34, "r²SCAN+rVV10": 0.36, "optB88-vdW": 0.39, "RPBE": 0.75}, "in_rev-vdW-DF2": {"copies_by_their_bonds": {"C to 4 Mo": 5, "C to 3 Mo": 1}, "bonds_to_the_slab_Å": {"C–Mo": "2.05 to 2.47"}, "to_the_nearest_other_copy_Å": "3.33 to 3.98", "mean_bader_charge_e": -1.02, "work_function_eV": 4.09, "largest_move_of_a_slab_atom_Å": 0.27, "the_last_copy_is_bonded": "C to 4 Mo", "the_last_copy's_wavenumbers_cm-1": "182 472 547 643 658 2945", "structure_Å": "C 7.25 10.88 0.17; H 7.39 11.01 1.26; C 1.24 7.26 0.19; H 1.36 7.37 1.29; C 0.00 3.70 1.05; H -0.32 3.32 2.04; C 2.31 1.07 0.82; H 2.10 0.80 1.88; C 5.37 3.53 0.17; H 5.52 3.67 1.26; C 4.25 8.52 0.90; H 4.03 8.24 1.95"}}, {"copies": 8, "per_nm²": 7.2, "each_further_copy_eV": {"rev-vdW-DF2": 0.6, "r²SCAN+rVV10": 0.67, "optB88-vdW": 0.66, "RPBE": 1.06, "range": "0.46 eV, 62% of their mean size (0.07 eV without RPBE)", "signs": "agree"}, "mean_of_all_copies_eV": {"rev-vdW-DF2": 0.4, "r²SCAN+rVV10": 0.44, "optB88-vdW": 0.46, "RPBE": 0.83}, "in_rev-vdW-DF2": {"copies_by_their_bonds": {"C to 4 Mo": 6, "C to 3 Mo": 2}, "bonds_to_the_slab_Å": {"C–Mo": "2.04 to 2.50"}, "to_the_nearest_other_copy_Å": "2.91 to 3.47", "mean_bader_charge_e": -0.98, "work_function_eV": 4.11, "largest_move_of_a_slab_atom_Å": 0.26, "the_last_copy_is_bonded": "C to 4 Mo", "the_last_copy's_wavenumbers_cm-1": "364 407 498 518 655 2885", "structure_Å": "C 5.38 3.43 0.14; H 5.44 3.64 1.23; C -0.59 9.02 0.14; H -0.53 9.23 1.23; C 3.92 0.02 1.10; H 3.65 -0.32 2.12; C 7.91 5.61 1.10; H 7.63 5.27 2.12; C 0.24 2.88 0.92; H -0.16 2.60 1.91; C 4.22 8.46 0.92; H 3.83 8.19 1.91; C 7.21 10.98 0.15; H 7.34 11.11 1.25; C 3.23 5.39 0.15; H 3.36 5.52 1.25"}}, {"copies": 10, "per_nm²": 9.0, "mean_of_all_copies_eV": {"rev-vdW-DF2": 0.44, "r²SCAN+rVV10": 0.51, "optB88-vdW": 0.5, "RPBE": 0.9}, "in_rev-vdW-DF2": {"copies_by_their_bonds": {"C to 4 Mo": 6, "C to 5 Mo": 4}, "bonds_to_the_slab_Å": {"C–Mo": "2.11 to 2.56"}, "to_the_nearest_other_copy_Å": "2.75 to 2.87", "mean_bader_charge_e": -1.02, "work_function_eV": 3.94, "largest_move_of_a_slab_atom_Å": 0.94, "the_last_copy_is_bonded": "C to 4 Mo", "the_last_copy's_wavenumbers_cm-1": "448 486 542 688 776 2837", "structure_Å": "C 8.33 4.73 0.79; H 8.10 4.52 1.86; C 4.55 8.19 0.82; H 4.25 8.01 1.87; C 4.89 3.31 0.12; H 5.28 3.84 1.04; C 2.83 5.15 0.13; H 3.27 5.64 1.04; C 6.99 10.58 0.16; H 7.38 11.08 1.09; C 0.76 7.11 0.20; H 1.24 7.53 1.12; C 6.92 1.39 0.14; H 7.34 1.91 1.04; C 2.55 10.19 0.77; H 2.22 9.96 1.81; C 0.47 2.76 0.77; H 0.25 2.52 1.83; C 2.52 0.87 0.76; H 2.29 0.60 1.81"}}, {"copies": 12, "per_nm²": 10.8, "mean_of_all_copies_eV": {"rev-vdW-DF2": 0.45, "r²SCAN+rVV10": 0.52, "optB88-vdW": 0.52, "RPBE": 0.93}, "in_rev-vdW-DF2": {"copies_by_their_bonds": {"C to 4 Mo": 6, "C to 5 Mo": 6}, "bonds_to_the_slab_Å": {"C–Mo": "2.13 to 2.56"}, "to_the_nearest_other_copy_Å": "2.73", "mean_bader_charge_e": -1.0, "work_function_eV": 3.82, "largest_move_of_a_slab_atom_Å": 0.84, "the_last_copy_is_bonded": "C to 5 Mo", "the_last_copy's_wavenumbers_cm-1": "349 505 537 702 762 2740", "structure_Å": "C 0.49 2.74 0.79; H 0.25 2.53 1.85; C 2.48 0.88 0.79; H 2.24 0.66 1.85; C 4.47 8.33 0.79; H 4.23 8.11 1.85; C 6.46 6.47 0.79; H 6.22 6.25 1.85; C 2.48 10.19 0.79; H 2.24 9.98 1.85; C 8.45 4.60 0.79; H 8.21 4.39 1.85; C 4.88 3.28 0.12; H 5.29 3.78 1.05; C 0.90 7.00 0.13; H 1.31 7.50 1.05; C 2.89 5.14 0.12; H 3.30 5.64 1.05; C 6.88 10.73 0.13; H 7.28 11.23 1.05; C -1.09 8.87 0.12; H -0.68 9.37 1.04; C 6.88 1.42 0.12; H 7.28 1.91 1.05"}}, {"copies": 13, "per_nm²": 11.7, "mean_of_all_copies_eV": {"rev-vdW-DF2": 0.62, "r²SCAN+rVV10": 0.7, "optB88-vdW": 0.67, "RPBE": 1.07}, "in_rev-vdW-DF2": {"copies_by_their_bonds": {"C to 4 Mo": 7, "C to 5 Mo": 5, "C to 1 Mo": 1}, "bonds_to_the_slab_Å": {"C–Mo": "1.78 to 2.61"}, "to_the_nearest_other_copy_Å": "2.67 to 3.09", "mean_bader_charge_e": -0.95, "work_function_eV": 4.03, "largest_move_of_a_slab_atom_Å": 1.25, "the_last_copy_is_bonded": "C to 5 Mo", "the_last_copy's_wavenumbers_cm-1": "380 497 553 719 774 2747", "structure_Å": "C 5.02 1.44 2.60; H 5.21 1.58 3.68; C 0.53 2.73 0.76; H 0.31 2.53 1.83; C 2.50 10.17 0.80; H 2.29 9.80 1.83; C 4.47 8.36 0.77; H 4.22 8.16 1.84; C 6.47 6.46 0.77; H 6.24 6.26 1.84; C 2.48 0.86 0.83; H 2.12 0.65 1.85; C -1.18 8.78 0.18; H -0.77 9.31 1.07; C 2.89 5.10 0.10; H 3.30 5.59 1.03; C 0.90 6.99 0.13; H 1.28 7.47 1.06; C -1.49 4.58 0.79; H -1.72 4.38 1.86; C 6.88 10.72 0.13; H 7.28 11.22 1.05; C 7.00 1.47 0.15; H 7.53 1.90 1.05; C 4.91 3.31 0.12; H 5.28 3.91 0.99"}}, {"copies": 14, "per_nm²": 12.6, "mean_of_all_copies_eV": {"rev-vdW-DF2": 0.77, "r²SCAN+rVV10": 0.86, "optB88-vdW": 0.81, "RPBE": 1.21}, "in_rev-vdW-DF2": {"copies_by_their_bonds": {"C to 4 Mo": 7, "C to 5 Mo": 5, "C to 1 Mo": 2}, "bonds_to_the_slab_Å": {"C–Mo": "1.78 to 2.64"}, "to_the_nearest_other_copy_Å": "2.67 to 3.09", "mean_bader_charge_e": -0.91, "work_function_eV": 4.2, "largest_move_of_a_slab_atom_Å": 1.25, "the_last_copy_is_bonded": "C to 5 Mo", "the_last_copy's_wavenumbers_cm-1": "327 505 537 720 771 2800", "structure_Å": "C -1.19 8.74 0.15; H -0.78 9.25 1.06; C 0.54 2.71 0.77; H 0.35 2.34 1.80; C 2.50 0.90 0.80; H 2.14 0.68 1.82; C 4.49 8.37 0.76; H 4.24 8.19 1.83; C 6.50 6.46 0.74; H 6.30 6.27 1.82; C 2.52 10.18 0.78; H 2.32 9.82 1.81; C 8.43 4.57 0.85; H 8.10 4.41 1.89; C 5.01 1.46 2.59; H 5.20 1.61 3.66; C 0.93 7.05 0.12; H 1.26 7.61 1.02; C 4.92 3.32 0.11; H 5.31 3.93 0.97; C 1.04 5.14 2.57; H 1.20 5.31 3.64; C 3.01 5.18 0.13; H 3.55 5.61 1.02; C 7.01 1.47 0.17; H 7.52 1.90 1.07; C 6.88 10.71 0.13; H 7.26 11.19 1.07"}}], "denser_layers": "With 18 copies DFT's relaxations left no such layer: two copies came within bonding distance (1 start). So the last row is where the search ended, and a real layer may saturate before or after it.", "lower_structures": ["In rev-vdW-DF2, with 13 in the cell, a start in which two copies came within bonding distance ended 0.18 eV a cell lower, so that layer is at best metastable."], "whether_the_methods_agree_on_further_copies": {"margin_eV": 0.05, "on_each_member's_sign": {"agree": 4, "disagree": 0}, "on_each_pair's_order": {"agree": 5, "disagree": 0, "too_close_to_tell": 1}}, "doubts": ["Some of these results are doubtful; see the notes after them."], "notes_on_the_results": {"doubts": ["With 10, 12, 13, 14 in the cell, atoms of the slab move by up to 1.2 Å, which the listed structures don't show. So those energies include a lifting of atoms or a rebuilding of the face, which wasn't searched for itself. They can lie several eV a cell above the lowest, so no further copy's energy is listed between such a row and the next."]}, "run_times": ["a search for a fragment's layers with the learned potential PET-MAD (114 atoms): 2,271 s on 16 vCPUs (AMD EPYC).", "anneals by molecular dynamics, and relaxations with a learned potential, and not DFT, 9 runs (68 to 102 atoms): 62 to 120 s each on one shared H100.", "relaxations with a learned potential, and not DFT, 9 runs (68 to 102 atoms): 1 to 2 s each on one shared H100.", "rev-vdW-DF2 relaxation of a slab in our DFT code, 27 runs (66 to 102 atoms): 29 to 385 s each on 16 vCPUs (AMD EPYC).", "rev-vdW-DF2 single point on a slab in our DFT code, with a search for lower electronic states, 10 runs (66 to 94 atoms): 16 to 478 s each on 16 vCPUs (AMD EPYC).", "r²SCAN+rVV10 single point on a slab in our DFT code, with a search for lower electronic states, 9 runs (66 to 94 atoms): 117 to 274 s each on 16 vCPUs (AMD EPYC).", "optB88-vdW single point on a slab in our DFT code, with a search for lower electronic states, 9 runs (66 to 94 atoms): 36 to 92 s each on 16 vCPUs (AMD EPYC).", "RPBE single point on a slab in our DFT code, with a search for lower electronic states, 9 runs (66 to 94 atoms): 34 to 80 s each on 16 vCPUs (AMD EPYC, Intel Xeon).", "rev-vdW-DF2 force constants of an adsorbate by finite differences in our DFT code, 8 runs (68 to 94 atoms): 218 to 368 s each on 16 vCPUs (AMD EPYC)."]}